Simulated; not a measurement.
{"material": "amorphous SiO₂/largely crystalline HfO₂ with an oxide layer of 50% Be and 50% Cs", "family": "dipole layers between amorphous silica and largely crystalline hafnia", "design": {"dopant": "Cs", "codopant": "Be", "share": 50}, "added_cations_1e14_per_cm2": {"Be": 3.63, "Cs": 3.63}, "method": "Learned potentials made this structure. NEP89 quenched the two films, and PET-MAD relaxed them, and then, with every mass set to 25 u, melted the middle of the stack at 5000 K, held it at 3200 K for 4.5 ps, cooled it to 1400 K in 9 ps and then to 100 K, and relaxed it. r²SCAN at 500 eV (PAW, Γ point, dipole correction) then relaxed it for up to 12 steps, towards 0.12 eV/Å. Atoms tagged 0 stayed where the potentials put them, and those tagged 2 moved as one body. The undoped stacks' and crystalline oxides' values were calculated beforehand in the DFT code, with the same PAW files. A threshold shift is the vacuum step of a blank, which is the same stack with a layer of HfO₂, less this stack's.", "check_against_measurements": "This method missed its check: for six elements, differences between mean shifts were 0.32 V off, where 0.25 was allowed and predicting no change gives 0.44. That supports a large change's direction, and not its size. The other quantities are unchecked. No measured shift was compared for Be. No measured shift was compared for Cs.", "limits": "There is no silicon channel, gate metal or fixed charge, and the layer was put at the interface by hand. The potentials have no explicit long-range electrostatics. PET-MAD's energies favour large dipoles more than r²SCAN's do, so it probably exaggerates differences between layers. The slab's free faces can set its gap. The melt's height is fixed by an assumed volume for each oxide, which the added thickness mostly repeats.", "note": "This is one small glass. Its step scatters from glass to glass by 0.6 to 1.2 V, depending on the layer, so only the mean of many is a prediction. A state's shares are as the DFT code divides it among the atoms, and another division would give other shares.", "zero_of_the_shifts": "The blank only adds HfO₂ to HfO₂, which should shift nothing, yet its vacuum step lies 0.26 ± 0.05 V from that of the stack with no layer, for an unknown cause. So the zero of these shifts is unsure by about that much, and those from the blank were mostly more negative than the measured ones.", "threshold_shift_of_all_cells_V": {"mean": -1.373, "standard_error": 0.101, "cells": 124, "mean_from_the_stack_with_no_layer": -1.105}, "r2SCAN": {"vacuum_step_hafnia_less_silica_eV": -1.25, "slab_gap_eV": 3.968, "highest_filled_state_shares": {"O": 0.94, "Si": 0.0, "Hf": 0.04, "Cs": 0.01, "Be": 0.02}, "lowest_empty_state_shares": {"O": 0.42, "Si": 0.0, "Hf": 0.58, "Cs": 0.0, "Be": 0.0}, "threshold_shift_V": -0.394, "largest_force_left_eV_per_angstrom": 0.119, "dopants": {"Be": {"effective_coordination_number": 2.91, "oxygen_bond_angstrom": 1.523, "share_of_its_oxygens_on_Si": 0.44, "share_of_its_oxygens_on_Hf": 0.56}, "Cs": {"effective_coordination_number": 7.1, "oxygen_bond_angstrom": 3.25, "share_of_its_oxygens_on_Si": 0.59, "share_of_its_oxygens_on_Hf": 0.44}}, "Si_O_Si_bridges": 46, "oxygens_on_one_Si": 5, "O_O_bonds": 0}, "structure_from_the_learned_potentials": {"cell_angstrom": [10.5, 10.5, 29.0], "elements": "O O O O O O Si Si Si O O O Si O Si Si Si Si O O O O O Si O O O Si O O Si O O O Si O O O Si O O Si O O O O O Si Si O Si O O O O O Si O O Si O Si O Si Si Si O O Si O O O O Hf Hf O Hf Hf O O Hf O O O Hf O O O O O O O Hf O Hf O O O O O Hf Hf O O O Hf Hf Hf O Hf O Hf O O O Hf O Hf O O O O O Hf O O O O O Hf O O Hf O Hf O O O Hf O O Hf Hf O Cs Cs Be O Cs Be Cs Be O O O O O Be", "tags": "11001100000011010001100001110101101101101100000100001011100001010101011112222112122221212122212121222122211211112112121221211112221211111111221211111111111111", "positions_angstrom": [[3.034, 4.586, 10.036], [2.072, 4.305, 13.742], [2.245, 6.961, 5.947], [9.739, 0.756, 5.16], [1.718, 9.079, 12.033], [7.484, 10.056, 9.759], [4.377, 3.445, 6.728], [8.325, 4.834, 6.509], [2.793, 5.748, 6.875], [3.972, 4.904, 6.096], [1.731, 2.239, 8.798], [9.006, 8.667, 5.488], [5.281, 10.249, 12.097], [4.349, 8.942, 12.479], [6.05, 4.673, 8.736], [8.116, 0.073, 11.191], [5.438, 9.182, 6.565], [8.047, 7.608, 6.285], [8.058, 1.578, 6.931], [1.924, 2.624, 11.481], [3.396, 7.23, 10.716], [2.16, 9.079, 7.698], [0.265, 2.458, 6.737], [9.608, 6.411, 8.52], [4.755, 3.789, 8.289], [7.009, 3.843, 9.811], [2.624, 6.89, 13.151], [0.277, 8.849, 11.232], [3.973, 8.956, 5.889], [8.881, 4.308, 11.706], [6.451, 1.424, 6.809], [8.319, 1.686, 11.044], [0.132, 5.575, 12.878], [10.213, 9.863, 7.367], [10.079, 5.468, 11.258], [0.575, 4.516, 10.316], [1.187, 9.284, 5.29], [5.373, 5.89, 9.593], [2.618, 2.993, 12.927], [9.506, 5.06, 7.621], [9.09, 6.011, 9.98], [1.508, 5.809, 13.734], [5.422, 9.258, 8.208], [1.712, 4.614, 7.347], [3.032, 2.526, 6.615], [6.487, 8.022, 6.158], [5.645, 2.652, 6.097], [3.716, 6.017, 9.677], [9.346, 2.083, 6.071], [3.34, 6.514, 8.188], [2.411, 8.58, 6.162], [6.914, 4.845, 7.356], [6.915, 10.038, 12.234], [8.411, 7.38, 7.894], [0.566, 9.516, 9.793], [9.45, 9.753, 11.71], [1.808, 3.467, 10.11], [0.404, 7.352, 8.291], [8.251, 6.157, 5.572], [1.647, 2.975, 7.369], [6.047, 0.08, 6.005], [2.994, 8.046, 12.077], [5.942, 1.275, 8.342], [7.738, 3.265, 11.189], [10.173, 9.781, 5.746], [5.974, 10.406, 9.206], [8.738, 3.546, 5.587], [5.023, 0.072, 10.52], [0.667, 8.96, 8.311], [6.674, 3.141, 12.368], [0.031, 7.283, 11.278], [4.971, 1.045, 13.022], [1.804, 2.595, 16.488], [2.017, 4.363, 22.307], [9.014, 4.357, 22.313], [0.266, 0.221, 22.016], [0.271, 6.946, 23.409], [7.347, 0.144, 19.55], [6.976, 0.273, 17.611], [7.268, 5.472, 22.029], [0.199, 5.506, 19.751], [7.268, 0.223, 22.022], [5.52, 5.802, 23.84], [0.25, 2.943, 21.825], [3.767, 1.693, 23.408], [9.064, 4.38, 20.237], [2.015, 0.553, 23.826], [1.342, 6.247, 15.282], [5.514, 2.991, 23.793], [1.757, 6.963, 19.463], [2.026, 8.246, 23.772], [3.784, 8.195, 21.82], [0.262, 1.694, 23.408], [0.165, 0.017, 18.347], [3.775, 6.948, 23.408], [1.87, 9.828, 20.232], [9.021, 8.244, 23.786], [6.172, 0.652, 15.411], [2.021, 5.806, 23.832], [2.009, 2.993, 23.775], [5.521, 9.608, 22.304], [0.048, 1.086, 19.92], [9.017, 0.548, 23.833], [3.77, 0.223, 22.014], [5.525, 8.244, 23.783], [7.228, 3.566, 19.393], [3.929, 1.049, 19.757], [5.52, 4.357, 22.316], [3.323, 5.171, 17.957], [2.212, 3.395, 18.193], [4.038, 2.619, 18.381], [5.552, 1.759, 17.206], [5.512, 0.548, 23.831], [9.205, 9.838, 20.266], [3.474, 7.81, 17.31], [7.265, 1.694, 23.415], [6.882, 3.176, 17.446], [9.016, 9.607, 22.306], [5.971, 1.769, 19.582], [9.024, 5.801, 23.837], [3.775, 2.944, 21.827], [9.472, 7.118, 19.738], [3.772, 5.47, 22.024], [5.059, 8.736, 18.124], [5.396, 9.929, 20.181], [5.405, 4.507, 20.218], [2.322, 1.81, 13.976], [9.008, 2.991, 23.791], [7.263, 2.941, 21.83], [2.019, 9.612, 22.3], [5.207, 7.15, 19.498], [0.267, 5.469, 22.023], [3.826, 5.776, 19.789], [7.335, 5.473, 18.656], [0.4, 8.682, 19.323], [1.889, 1.913, 19.574], [0.648, 4.89, 17.924], [4.196, 0.117, 18.014], [1.858, 6.669, 17.208], [7.213, 8.642, 18.881], [0.265, 8.194, 21.823], [7.273, 6.948, 23.415], [7.396, 6.991, 19.83], [7.274, 8.192, 21.825], [6.992, 6.962, 11.772], [5.409, 5.555, 15.839], [6.622, 9.985, 16.275], [0.478, 8.014, 17.456], [0.944, 10.054, 15.474], [2.783, 2.277, 15.374], [9.572, 3.591, 15.506], [5.302, 2.602, 12.54], [4.34, 2.23, 15.55], [8.678, 1.834, 19.529], [4.119, 3.446, 12.637], [2.036, 4.528, 20.228], [6.02, 8.615, 16.432], [5.07, 1.239, 14.593]]}, "structure_after_r2SCAN": {"cell_angstrom": [10.5, 10.5, 29.0], "elements": "O O O O O O Si Si Si O O O Si O Si Si Si Si O O O O O Si O O O Si O O Si O O O Si O O O Si O O Si O O O O O Si Si O Si O O O O O Si O O Si O Si O Si Si Si O O Si O O O O Hf Hf O Hf Hf O O Hf O O O Hf O O O O O O O Hf O Hf O O O O O Hf Hf O O O Hf Hf Hf O Hf O Hf O O O Hf O Hf O O O O O Hf O O O O O Hf O O Hf O Hf O O O Hf O O Hf Hf O Cs Cs Be O Cs Be Cs Be O O O O O Be", "tags": "11001100000011010001100001110101101101101100000100001011100001010101011112222112122221212122212121222122211211112112121221211112221211111111221211111111111111", "positions_angstrom": [[3.016, 4.57, 10.023], [2.328, 4.202, 13.708], [2.245, 6.961, 5.947], [9.739, 0.756, 5.16], [1.717, 9.01, 12.041], [7.511, 10.042, 9.703], [4.377, 3.445, 6.728], [8.325, 4.834, 6.509], [2.793, 5.748, 6.875], [3.972, 4.904, 6.096], [1.731, 2.239, 8.798], [9.006, 8.667, 5.488], [5.314, 10.108, 12.07], [4.354, 8.83, 12.464], [6.05, 4.673, 8.736], [8.122, -0.019, 11.161], [5.438, 9.182, 6.565], [8.047, 7.608, 6.285], [8.058, 1.578, 6.931], [1.744, 2.692, 11.434], [3.347, 7.162, 10.735], [2.16, 9.079, 7.698], [0.265, 2.458, 6.737], [9.608, 6.411, 8.52], [4.755, 3.789, 8.289], [6.974, 3.797, 9.814], [2.59, 6.829, 13.204], [0.276, 8.786, 11.247], [3.973, 8.956, 5.889], [8.894, 4.235, 11.623], [6.451, 1.424, 6.809], [8.292, 1.611, 11.072], [0.296, 5.3, 12.688], [10.213, 9.863, 7.367], [10.082, 5.416, 11.16], [0.525, 4.544, 10.093], [1.187, 9.284, 5.29], [5.368, 5.876, 9.61], [2.632, 2.865, 12.796], [9.506, 5.06, 7.621], [9.044, 6.046, 9.977], [1.557, 5.614, 13.661], [5.422, 9.258, 8.208], [1.712, 4.614, 7.347], [3.032, 2.526, 6.615], [6.487, 8.022, 6.158], [5.645, 2.652, 6.097], [3.709, 5.992, 9.672], [9.346, 2.083, 6.071], [3.34, 6.514, 8.188], [2.411, 8.58, 6.162], [6.914, 4.845, 7.356], [6.941, 9.87, 12.181], [8.411, 7.38, 7.894], [0.569, 9.463, 9.808], [9.464, 9.71, 11.701], [1.766, 3.486, 10.044], [0.404, 7.352, 8.291], [8.251, 6.157, 5.572], [1.647, 2.975, 7.369], [6.047, 0.08, 6.005], [2.97, 7.965, 12.103], [5.942, 1.275, 8.342], [7.721, 3.199, 11.167], [10.173, 9.781, 5.746], [5.991, 10.396, 9.194], [8.738, 3.546, 5.587], [5.054, 0.026, 10.521], [0.667, 8.96, 8.311], [6.714, 3.082, 12.413], [0.017, 7.219, 11.339], [5.054, 0.886, 13.035], [1.412, 1.85, 16.279], [1.358, 3.346, 22.248], [8.355, 3.34, 22.255], [-0.394, -0.796, 21.957], [-0.389, 5.929, 23.35], [6.714, -0.845, 19.501], [6.25, -0.75, 17.575], [6.609, 4.455, 21.97], [-0.439, 4.5, 19.676], [6.609, -0.794, 21.964], [4.86, 4.786, 23.781], [-0.41, 1.926, 21.766], [3.107, 0.676, 23.35], [8.439, 3.37, 20.178], [1.356, -0.464, 23.767], [1.107, 5.88, 15.177], [4.855, 1.974, 23.734], [1.119, 5.971, 19.488], [1.366, 7.229, 23.713], [3.125, 7.178, 21.761], [-0.398, 0.678, 23.349], [-0.498, -0.995, 18.292], [3.116, 5.931, 23.349], [1.199, 8.871, 20.182], [8.362, 7.227, 23.727], [5.374, -0.336, 15.37], [1.362, 4.79, 23.773], [1.35, 1.976, 23.716], [4.861, 8.591, 22.245], [-0.584, 0.079, 19.859], [8.358, -0.469, 23.774], [3.111, -0.794, 21.955], [4.866, 7.228, 23.724], [6.585, 2.576, 19.382], [3.254, 0.084, 19.72], [4.861, 3.34, 22.257], [2.732, 4.24, 17.933], [1.614, 2.478, 18.103], [3.408, 1.671, 18.378], [4.91, 0.82, 17.216], [4.853, -0.469, 23.772], [8.558, 8.824, 20.216], [2.825, 6.917, 17.488], [6.605, 0.677, 23.357], [6.296, 2.149, 17.468], [8.357, 8.59, 22.248], [5.317, 0.77, 19.548], [8.364, 4.784, 23.778], [3.115, 1.927, 21.768], [8.832, 6.106, 19.695], [3.113, 4.453, 21.965], [4.476, 7.804, 18.149], [4.735, 8.935, 20.123], [4.752, 3.536, 20.182], [2.182, 1.645, 13.732], [8.349, 1.974, 23.732], [6.603, 1.924, 21.772], [1.359, 8.595, 22.241], [4.61, 6.171, 19.482], [-0.392, 4.452, 21.964], [3.161, 4.875, 19.774], [6.69, 4.48, 18.629], [-0.268, 7.674, 19.285], [1.207, 0.94, 19.411], [0.065, 3.971, 17.823], [3.52, -0.828, 17.974], [1.288, 5.744, 17.187], [6.6, 7.645, 18.848], [-0.395, 7.177, 21.764], [6.614, 5.931, 23.356], [6.756, 5.987, 19.806], [6.615, 7.176, 21.766], [6.811, 6.596, 12.18], [5.188, 4.636, 15.982], [5.864, 9.015, 16.22], [-0.157, 7.004, 17.438], [1.154, 9.209, 15.839], [2.491, 1.788, 15.217], [9.732, 2.804, 14.384], [5.372, 2.414, 12.544], [4.013, 1.696, 15.527], [8.024, 0.808, 19.508], [4.133, 3.156, 12.361], [1.388, 3.52, 20.163], [5.326, 7.628, 16.387], [4.734, 0.727, 14.555]]}, "run_times": ["melt and quench of 2 cells with the learned potential PET-MAD, 64 runs (158 atoms): 2,095 to 4,221 s each on 4 vCPUs (AMD EPYC, Intel Xeon).", "r²SCAN relaxation, 125 runs (158 atoms): 93 to 1,151 s each on 16 vCPUs (AMD EPYC, Intel Xeon).", "HSE06 single point, 4 runs (158 atoms): 336 to 896 s each on 16 vCPUs (AMD EPYC, Intel Xeon)."]}